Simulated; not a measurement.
{"formula": "Sr2CrMoO6", "space_group": "C2/m", "property": "band gap", "method": {"name": "HSE06, without phonons or spin–orbit coupling", "program": "dft", "known_error": "In our tests on 44 magnetic insulators of 3d metals, HSE06 missed the measured gap, mostly an edge of absorption, by 0.7 eV on average, and was usually too wide."}, "notes": ["Whether the gap is direct is judged in the zone of the magnetic cell, which is twice as large as the crystal's primitive cell and folds its bands.", "An atomic sphere holds only a third to three quarters of a 4d or 5d ion's spin.", "The remaining notes are on the crystal's structure and ground state.", "The gap in r²SCAN+U may be too narrow, but a U on Mo or W can also open a gap in a crystal that is really a metal.", "r²SCAN+U can choose the wrong magnetic order, or give one to a crystal that really has none.", "With a U, an order of the d orbitals can distort a crystal far more than it really does."], "caution": "Some of these results are doubtful; see the notes after them.", "structure": {"cell": {"a": 9.513, "b": 5.594, "c": 5.609, "beta": 126.12}, "sites": [["Sr", "4i", 0.2502, 0, 0.7525], ["Cr", "2a", 0, 0, 0], ["Mo", "2d", 0, 0.5, 0.5], ["O", "4i", 0.2542, 0, 0.289], ["O", "8j", 0.0187, 0.2486, 0.7704]], "relaxed_in": "r²SCAN+U (U = 1 eV on Cr and 2.7 eV on Mo)", "starting_structure": "a calculated one from the Open Quantum Materials Database"}, "values": {"band_gap_eV": 1.17, "gap_type": "direct", "least_direct_gap_eV": 1.17, "sizes_of_the_largest_moments_within_atomic_spheres_μB": {"Cr": 2.36, "Mo": 0.49}}, "ground_state": {"method": "r²SCAN+U", "program": "dft", "energy_above_hull_meV_per_atom": 0, "band_gap_eV": 0.78, "magnetic_order": "antiferromagnetic"}, "notes_on_the_results": {"notes": ["HSE06 can hold up moments and open a false gap in a compound of a 4d or 5d metal that is really a metal, as many ruthenates and molybdates are.", "The remaining notes are on the crystal's structure and ground state.", "The crystal's relaxation began in space group Fm-3m with 10 atoms in the primitive cell, and didn't keep that symmetry."]}, "run_times": {"this_property": ["HSE06 single point with band energies, 2 runs (20 atoms, 36 k-points, bands at 2 k-points, spin-polarised): 4.2 to 5.9 min each on 16 vCPUs.", "PBEsol+U single point, 2 runs (20 atoms, 12 k-points, spin-polarised): 16 to 21 s each on 4 vCPUs (Intel Xeon).", "PBEsol+U search for the lowest filling of the orbitals (20 atoms, 12 k-points, spin-polarised, light settings): 79 s on 4 vCPUs (Intel Xeon).", "Together these used 2.8 vCPU-hours."]}}